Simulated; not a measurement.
{"property": "hyperfine couplings of a paramagnetic defect, as ESR and ENDOR would see them", "host": "anatase TiO₂", "formula": "TiO2", "defect": "N on a site of O next to an interstitial H", "symbol": "N_O–H_i", "charge": 1, "spin_S": "1/2", "method": "Every coupling is calculated by DFT, and not measured, in the plane-wave PAW program VASP 6.6.1 (a patched build), with the tensors as in Szász, Hornos, Marsman and Gali (Phys. Rev. B 88, 075202). Each is under its method's name: the screened hybrid HSE06; DD-PBE0, an unscreened hybrid with a share of 1/ε∞ = 0.166 of exact exchange (with ε∞ from r²SCAN in our DFT code); the meta-GGA r²SCAN; or the GGA PBEsol. With less exact exchange a trapped carrier tends to spread further. The cell has 162 sites, on r²SCAN's lattice from our DFT code, with the Γ point alone, a cutoff of 400 eV and the PAW files H, N, O and Ti_sv. The starting structure and the spin came from an earlier search over sites, shapes and spins, in r²SCAN and HSE06 in our DFT code. HSE06 relaxed it at that spin, aiming at forces under 0.05 eV/Å. Each method was then made self-consistent at that one structure and spin, from HSE06's orbitals. The contact term includes VASP's perturbative term for the core's polarisation at N, O and Ti, which VASP finds with a GGA's potential in every method. The calculation is scalar-relativistic, with no spin–orbit coupling, and so has no g shift and no orbital term. It has no vibrations either. Nuclear spins, moments and abundances are from EasySpin's table, after Stone (IAEA INDC(NDS)-0658 and 0650).", "lab_check": "For nuclei other than transition-metal guests' own, the method passed its check against 73 measured couplings of 45 centres: HSE06's median error in a coupling's size was 7%, with 65 within 30%. DD-PBE0's was 7%, r²SCAN's 10% and PBEsol's 19%. HSE06's median error in 16 measured quadrupole couplings' sizes was 8%, and 58 of 71 centres had the point group of their source's model. Signs weren't checked, and many of the measured values were read from abstracts or from others' tables. Another 8 measured centres have no finished calculation.", "known_error": "In tests in HSE06 on a few centres, the largest coupling of the atom with the most spin changed by up to 7% in a cell twice as large (5 centres, in SiC, AlN, Si₃N₄ and HfO₂), by up to 3% with a higher cutoff and finer grids (9 centres), and by under 1% when relaxed further (10). In the first two of those tests, weaker couplings changed by up to 11% and 6%. All of those were at the Γ point. For five more centres in smaller cells of InGaZnO₄, In₂O₃ and ZnO, three of them at a mean-value point, the higher cutoff and finer grids changed none by over 4%. In narrower gaps the spin reaches further, and the errors are larger: for Se⁺ in Si, in PBEsol, 512 sites on a mesh changed the nearest Si's coupling by about 20%, and a weaker one by over a factor of two. Each PAW file was tested on a few small radicals or free ions, against all-electron X2C in PySCF in the same functional, with the coupling's operator by our own code. Each isotope below has VASP's error in a for the worst test with s-like spin, and for the worst with pure p or d spin, whose a comes from polarisation alone, where there was such a test. Those errors are percentages of the all-electron HSE06 value, and a positive one lies on the side away from zero. With p or d spin, much of r²SCAN's and PBEsol's difference from HSE06 in a is this error in the core's treatment, so b and the atoms' spins compare the functionals more fairly. The field gradients weren't tested in that way. Quadrupole couplings of B, Zn, Ga, Ge and In may be somewhat off. Searching 61 defects again, with three times the random moves, found a lower state at 7 of their 183 stable charges (4%).", "definitions": "Couplings are for H = S·A·I, with the state's whole spin S, and include the sign of the isotope's magnetic moment. The isotropic part a is the contact term. The axial part b is half of the dipolar principal value of largest size, so an axial tensor has a + 2b along its axis and a − b across it. At g = 2, 28.0 MHz splits a line by 1 mT. Vzz is the electric field gradient's principal value of largest size, and η is |Vxx − Vyy|/|Vzz|. In the methods other than HSE06, b and Vzz are from the principal values whose axes lie nearest to HSE06's. An atom's spin is the net spin, in electrons, of all the space that is nearer to it than to any other atom, so a vacancy's is shared among its neighbours. The parts by angular momentum are those within its PAW sphere, which misses much of a diffuse orbital and can take in some of a neighbour's. Places are in Å from the defect's middle. They and the axes are in the Cartesian frame of the primitive cell below. A small v is a vacancy.", "notes": ["In the search this charge was never the lowest, at any Fermi level in the gap, so it would be seen only out of equilibrium, as after light or irradiation."], "structure_in_HSE06": {"in_words": "One N lies 0.47 Å from a 3-fold site of O, with 1 H at 1.03 Å, 3 Ti at 2.07 to 2.47 Å and 4 O at 2.55 to 2.61 Å. One H lies between the sites, with 1 N at 1.03 Å, 4 O at 2.21 to 2.63 Å and 2 Ti at 2.50 Å. Those two atoms are 1.03 Å apart.", "atoms_as_element_x_y_z_spin": ["N -0.51 0.00 0.06 0.77", "H 0.51 0.00 -0.06 0.05", "Ti -0.93 2.02 0.26 -0.02", "Ti -0.92 -2.03 0.26 -0.02", "O 1.02 2.03 0.66 0.01", "O 1.02 -2.03 0.65 0.01", "O 2.76 0.00 -0.21 0.00", "Ti -0.93 0.00 -2.38 0.01", "O -0.92 1.80 -1.71 0.05", "O -0.92 -1.81 -1.71 0.05", "O 1.01 -0.01 -2.64 0.01"]}, "spin_on_all_atoms_by_element": {"HSE06": {"H": 0.05, "N": 0.77, "O": 0.21, "Ti": -0.04}, "DD-PBE0": {"H": 0.05, "N": 0.75, "O": 0.23, "Ti": -0.03}, "r²SCAN": {"H": 0.05, "N": 0.75, "O": 0.24, "Ti": -0.04}, "PBEsol": {"H": 0.05, "N": 0.67, "O": 0.3, "Ti": -0.02}}, "isotopes": {"¹⁴N": {"I": "1", "γ/2π_MHz/T": 3.078, "Q_barn": 0.02044, "natural_abundance_percent": 99.632, "tests_on_radicals": {"with s-like spin": {"all_electron_a_in_HSE06_MHz": 127, "VASP's_error_percent": {"HSE06": 2, "r²SCAN": 13, "PBEsol": 5}}, "with pure p spin": {"all_electron_a_in_HSE06_MHz": 26.2, "VASP's_error_percent": {"HSE06": 6, "r²SCAN": 67, "PBEsol": 22}}, "VASP's_error_in_b_in_HSE06_percent": 3}}, "¹H": {"I": "1/2", "γ/2π_MHz/T": 42.577, "natural_abundance_percent": 99.9885, "tests_on_radicals": {"with s-like spin": {"all_electron_a_in_HSE06_MHz": 1440, "VASP's_error_percent": {"HSE06": 0, "r²SCAN": 1, "PBEsol": 0}}}}, "¹⁷O": {"I": "5/2", "γ/2π_MHz/T": -5.774, "Q_barn": -0.0256, "natural_abundance_percent": 0.038, "tests_on_radicals": {"with s-like spin": {"all_electron_a_in_HSE06_MHz": -275, "VASP's_error_percent": {"HSE06": 3, "r²SCAN": 15, "PBEsol": 6}}, "with pure p spin": {"all_electron_a_in_HSE06_MHz": -58.8, "VASP's_error_percent": {"HSE06": 5, "r²SCAN": 69, "PBEsol": 19}}, "VASP's_error_in_b_in_HSE06_percent": 2}}, "⁴⁷Ti": {"I": "5/2", "γ/2π_MHz/T": -2.404, "Q_barn": 0.302, "natural_abundance_percent": 7.44, "tests_on_radicals": {"with pure d spin": {"all_electron_a_in_HSE06_MHz": 54.8, "VASP's_error_percent": {"HSE06": 21, "r²SCAN": -7}}, "with s-like spin": {"all_electron_a_in_HSE06_MHz": -40.1, "VASP's_error_percent": {"HSE06": -18, "r²SCAN": 28, "PBEsol": -20}}, "VASP's_error_in_b_in_HSE06_percent": 6}}}, "about_the_shells": "No symmetry was imposed on the runs. The approximate point group has those of the crystal's operations that keep the nearby atoms within 0.07 Å (0.2 Å in a flexible network, if its bonds match), and the main spins and their couplings within 15%, in HSE06 or on a mesh if one was run. Spins and tensors are averaged over it, since the supercell and its k-point often have less symmetry than the defect. Where they split like nuclei by more than that, the group found is too low. A shell is the nuclei of one element that lie about as far from the defect's middle and whose principal values match within about 5% of the largest, by symmetry or by chance. Its values are their mean, and its place, neighbours and axis are those of one of them. Only the defect's own atoms, those with the most spin and the most strongly coupled are given, and none that lies nearly as close to the defect's image in the next cell. The values are for one frozen structure, whose spin can be gathered on fewer atoms than ESR finds. A real centre that hops or tunnels between like distortions shows their average, and one on another of the host's sites may differ.", "approximate_point_group": "Cs", "shells": [{"nucleus": "¹⁴N", "count": 1, "role": "the defect's own and the one with the most spin in HSE06", "place_Å": "-0.51 0.00 0.06", "neighbours": "1 H at 1.03 Å and 3 Ti at 2.07 to 2.47 Å", "spin_on_each_atom": {"HSE06": 0.774, "DD-PBE0": 0.752, "r²SCAN": 0.753, "PBEsol": 0.672}, "spin_in_its_sphere_in_HSE06": {"s": 0.019, "p": 0.534}, "isotropic_a_MHz": {"HSE06": 24.3, "DD-PBE0": 21.4, "r²SCAN": 47.5, "PBEsol": 17.3}, "core's_part_of_a_in_HSE06_MHz": -38.9, "axial_b_MHz": {"HSE06": 38.2, "DD-PBE0": 37.4, "r²SCAN": 37.9, "PBEsol": 33.1}, "principal_values_in_HSE06_MHz": [101, -15.0, -12.8], "axis_of_b_in_HSE06": "0.12 0.00 0.99", "quadrupole_coupling_eQVzz/h_MHz": {"HSE06": 5.1, "DD-PBE0": 4.98, "r²SCAN": 4.86, "PBEsol": 4.49}, "η_in_HSE06": 0.56}, {"nucleus": "¹H", "count": 1, "role": "the defect's own", "place_Å": "0.51 0.00 -0.06", "from_the_nearest_atom_with_the_most_spin_Å": 1.03, "neighbours": "1 N at 1.03 Å", "spin_on_each_atom": {"HSE06": 0.052, "DD-PBE0": 0.052, "r²SCAN": 0.048, "PBEsol": 0.047}, "spin_in_its_sphere_in_HSE06": {"s": -0.013, "p": 0.007}, "isotropic_a_MHz": {"HSE06": -52.0, "DD-PBE0": -48.2, "r²SCAN": -53.6, "PBEsol": -39.2}, "axial_b_MHz": {"HSE06": 26.3, "DD-PBE0": 25.6, "r²SCAN": 26.0, "PBEsol": 23.4}, "principal_values_in_HSE06_MHz": [-98.9, -57.7, 0.67], "axis_of_b_in_HSE06": "0.99 0.00 -0.15"}, {"nucleus": "¹⁷O", "count": 2, "place_Å": "-0.92 1.80 -1.71", "from_the_nearest_atom_with_the_most_spin_Å": 2.55, "neighbours": "3 Ti at 1.92 to 2.05 Å", "spin_on_each_atom": {"HSE06": 0.052, "DD-PBE0": 0.056, "r²SCAN": 0.056, "PBEsol": 0.067}, "spin_in_its_sphere_in_HSE06": {"s": 0.002, "p": 0.045}, "isotropic_a_MHz": {"HSE06": -14.6, "DD-PBE0": -13.5, "r²SCAN": -16.8, "PBEsol": -11.2}, "core's_part_of_a_in_HSE06_MHz": 7.45, "axial_b_MHz": {"HSE06": -8.91, "DD-PBE0": -9.4, "r²SCAN": -9.4, "PBEsol": -10.6}, "principal_values_in_HSE06_MHz": [-32.4, -5.95, -5.47], "axis_of_b_in_HSE06": "0.24 -0.55 0.80", "quadrupole_coupling_eQVzz/h_MHz": {"HSE06": 2.05, "DD-PBE0": 1.9, "r²SCAN": 1.74, "PBEsol": 1.54}, "η_in_HSE06": 0.74}, {"nucleus": "¹⁷O", "count": 2, "place_Å": "-0.90 1.91 2.20", "from_the_nearest_atom_with_the_most_spin_Å": 2.9, "neighbours": "3 Ti at 1.94 to 1.96 Å", "spin_on_each_atom": {"HSE06": 0.027, "DD-PBE0": 0.029, "r²SCAN": 0.031, "PBEsol": 0.038}, "spin_in_its_sphere_in_HSE06": {"s": 0.001, "p": 0.023}, "isotropic_a_MHz": {"HSE06": -5.63, "DD-PBE0": -5.19, "r²SCAN": -7.08, "PBEsol": -4.54}, "core's_part_of_a_in_HSE06_MHz": 3.83, "axial_b_MHz": {"HSE06": -4.72, "DD-PBE0": -5.04, "r²SCAN": -5.33, "PBEsol": -6.08}, "principal_values_in_HSE06_MHz": [-15.1, -0.98, -0.85], "axis_of_b_in_HSE06": "-0.07 0.85 0.53", "quadrupole_coupling_eQVzz/h_MHz": {"HSE06": -1.34, "DD-PBE0": -1.24, "r²SCAN": -1.08, "PBEsol": -0.95}, "η_in_HSE06": 0.77}, {"nucleus": "¹⁷O", "count": 1, "place_Å": "-0.90 0.00 -4.21", "from_the_nearest_atom_with_the_most_spin_Å": 4.28, "neighbours": "3 Ti at 1.83 to 2.01 Å", "spin_on_each_atom": {"HSE06": 0.017, "DD-PBE0": 0.018, "r²SCAN": 0.019, "PBEsol": 0.022}, "spin_in_its_sphere_in_HSE06": {"p": 0.015}, "isotropic_a_MHz": {"HSE06": -2.73, "DD-PBE0": -2.46, "r²SCAN": -3.31, "PBEsol": -2.23}, "core's_part_of_a_in_HSE06_MHz": 2.48, "axial_b_MHz": {"HSE06": -3.01, "DD-PBE0": -3.19, "r²SCAN": -3.36, "PBEsol": -3.64}, "principal_values_in_HSE06_MHz": [-8.75, 0.35, 0.22], "axis_of_b_in_HSE06": "-0.10 0.00 1.00", "quadrupole_coupling_eQVzz/h_MHz": {"HSE06": 1.56, "DD-PBE0": 1.43, "r²SCAN": 1.27, "PBEsol": 1.08}, "η_in_HSE06": 0.64}, {"nucleus": "¹⁷O", "count": 2, "place_Å": "1.02 2.03 0.66", "from_the_nearest_atom_with_the_most_spin_Å": 2.61, "neighbours": "3 Ti at 1.92 to 1.99 Å", "spin_on_each_atom": {"HSE06": 0.009, "DD-PBE0": 0.01, "r²SCAN": 0.01, "PBEsol": 0.013}, "spin_in_its_sphere_in_HSE06": {"p": 0.008}, "isotropic_a_MHz": {"HSE06": -1.46, "DD-PBE0": -1.29, "r²SCAN": -1.69, "PBEsol": -0.87}, "core's_part_of_a_in_HSE06_MHz": 1.37, "axial_b_MHz": {"HSE06": -1.86, "DD-PBE0": -1.97, "r²SCAN": -2.05, "PBEsol": -2.34}, "principal_values_in_HSE06_MHz": [-5.17, 0.58, 0.21], "axis_of_b_in_HSE06": "0.35 0.93 -0.09", "quadrupole_coupling_eQVzz/h_MHz": {"HSE06": -1.29, "DD-PBE0": -1.19, "r²SCAN": -1.05, "PBEsol": -0.9}, "η_in_HSE06": 0.65}, {"nucleus": "¹⁷O", "count": 1, "place_Å": "1.01 -0.01 -2.64", "from_the_nearest_atom_with_the_most_spin_Å": 3.09, "neighbours": "3 Ti at 1.93 to 1.98 Å", "spin_on_each_atom": {"HSE06": 0.007, "DD-PBE0": 0.007, "r²SCAN": 0.008, "PBEsol": 0.01}, "spin_in_its_sphere_in_HSE06": {"p": 0.006}, "isotropic_a_MHz": {"HSE06": -1.67, "DD-PBE0": -1.49, "r²SCAN": -2.11, "PBEsol": -0.94}, "core's_part_of_a_in_HSE06_MHz": 1.05, "axial_b_MHz": {"HSE06": -1.41, "DD-PBE0": -1.5, "r²SCAN": -1.61, "PBEsol": -1.79}, "principal_values_in_HSE06_MHz": [-4.48, -0.35, -0.17], "axis_of_b_in_HSE06": "-0.16 0.00 0.99", "quadrupole_coupling_eQVzz/h_MHz": {"HSE06": 1.14, "DD-PBE0": 0.98, "r²SCAN": 0.81, "PBEsol": 0.58}, "η_in_HSE06": 0.88}, {"nucleus": "⁴⁷Ti", "count": 2, "place_Å": "-0.93 2.02 0.26", "from_the_nearest_atom_with_the_most_spin_Å": 2.07, "neighbours": "5 O at 1.87 to 1.99 Å and 1 N at 2.07 Å", "spin_on_each_atom": {"HSE06": -0.024, "DD-PBE0": -0.023, "r²SCAN": -0.024, "PBEsol": -0.02}, "spin_in_its_sphere_in_HSE06": {"s": -0.001, "p": -0.003, "d": -0.025}, "isotropic_a_MHz": {"HSE06": 3.09, "DD-PBE0": 2.66, "r²SCAN": 5.05, "PBEsol": 1.83}, "core's_part_of_a_in_HSE06_MHz": -1.44, "axial_b_MHz": {"HSE06": 0.21, "DD-PBE0": 0.2, "r²SCAN": 0.22, "PBEsol": 0.18}, "principal_values_in_HSE06_MHz": [3.5, 3.08, 2.69], "quadrupole_coupling_eQVzz/h_MHz": {"HSE06": -19.2, "DD-PBE0": -19.3, "r²SCAN": -19.0, "PBEsol": -19.6}, "η_in_HSE06": 0.7}], "agreement_between_methods": {"about": "Each is against HSE06. The overlap is 1 − Σ|s − s′|/Σ(|s| + |s′|) over all atoms, and is 1 where their spins are the same. The counts and the mean are over the shells above that have a principal value of 5 MHz or more in HSE06, and the mean is of the changes' sizes, in the principal value whose axis lies nearest to that of HSE06's largest.", "DD-PBE0": {"overlap_of_the_atoms'_spins": 0.98, "shells_with_the_same_sign_of_a": "6 of 6", "same_strongest_shell": true, "mean_change_in_the_largest_principal_value_percent": 2}, "r²SCAN": {"overlap_of_the_atoms'_spins": 0.97, "shells_with_the_same_sign_of_a": "6 of 6", "same_strongest_shell": true, "mean_change_in_the_largest_principal_value_percent": 13}, "PBEsol": {"overlap_of_the_atoms'_spins": 0.9, "shells_with_the_same_sign_of_a": "6 of 6", "same_strongest_shell": true, "mean_change_in_the_largest_principal_value_percent": 11}}, "host_crystal": {"space_group": "I4_1/amd", "primitive_cell_Å": ["-3.7775 0.0000 0.0000", "0.0000 -3.7775 0.0000", "1.8888 1.8888 4.7904"], "supercell_matrix": [[2, -1, 2], [1, -2, -2], [4, 1, 1]], "nearest_image_Å": 12.8}, "run_times": ["a rough start in PBEsol or PBEsol+U, an HSE06 relaxation, and the couplings in HSE06 and then in the three other methods, in VASP (163 atoms): 11,598 s on 16 vCPUs (AMD EPYC)."]}